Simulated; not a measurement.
{"series": "Ions by the loss of Me-amd from Ru(Me-amd)2(CO)ₙ, in the gas", "what_changes": "the number of CO ligands, n", "about": "These values are gathered from the members' own records, and the series may have further members that aren't given here. A pair of members is compared in the methods that have both. The methods disagree on it if two put it in opposite orders, each by more than any stated margin, and it's otherwise too close to tell if one is within that margin. Signs are counted likewise. A percentage is null where the mean size is within the margin. Agreement between methods doesn't show that they're right.", "quantities": [{"quantity": "the threshold at 0 K of dissociative attachment, with the electron on what is lost, in eV", "methods_and_checks": ["A threshold is the least energy that an electron has to bring for the parts at rest, with no barrier or resonance calculated, and a negative one means that the step gives out energy. Single points in PySCF, in a triple-zeta basis with diffuse functions (quadruple zeta for CCSD(T)), on ωB97X-D3(BJ) structures, with a shared spin–orbit shift and, unless the value is vertical, zero-point energy. A member may never have been made. Each ion has the lowest form that any start reached. Other isomers weren't searched for, and may lie lower. Thresholds of attachment aren't checked against measurements."], "members": [{"member": "e⁻ + Ru(Me-amd)2 → Ru(Me-amd) + Me-amd⁻", "note": "The doublet of Ru(Me-amd) lies too close to its quartet to be sure of its spin.", "ωB97M-V": 2.74, "PBE0-D3(BJ)": 2.87, "r²SCAN-D4": 2.93, "B2GP-PLYP-D3(BJ)": 2.93}, {"member": "e⁻ + Ru(Me-amd)2(CO) → Ru(Me-amd)(CO) + Me-amd⁻", "ωB97M-V": 1.85, "PBE0-D3(BJ)": 1.95, "r²SCAN-D4": 1.99, "B2GP-PLYP-D3(BJ)": 2.07}, {"member": "e⁻ + Ru(Me-amd)2(CO)2 → Ru(Me-amd)(CO)2 + Me-amd⁻", "ωB97M-V": 1.39, "PBE0-D3(BJ)": 1.39, "r²SCAN-D4": 1.44, "B2GP-PLYP-D3(BJ)": 1.54}], "agreement": {"margin": 0.05, "all methods": {"on_each_member's_sign": {"agree": 3, "disagree": 0}, "on_each_pair's_order": {"agree": 3, "disagree": 0}}, "PBE0-D3(BJ) against ωB97M-V": {"on_each_member's_sign": {"agree": 3, "disagree": 0}, "on_each_pair's_order": {"agree": 3, "disagree": 0}, "mean_difference": 0.0767, "mean_absolute_difference_as_percent_of_the_mean_size": 3.8, "mean_absolute_difference_in_changes_between_members_as_percent_of_their_mean_size": 9.6}, "r²SCAN-D4 against ωB97M-V": {"on_each_member's_sign": {"agree": 3, "disagree": 0}, "on_each_pair's_order": {"agree": 3, "disagree": 0}, "mean_difference": 0.127, "mean_absolute_difference_as_percent_of_the_mean_size": 6.4, "mean_absolute_difference_in_changes_between_members_as_percent_of_their_mean_size": 10.4}, "B2GP-PLYP-D3(BJ) against ωB97M-V": {"on_each_member's_sign": {"agree": 3, "disagree": 0}, "on_each_pair's_order": {"agree": 3, "disagree": 0}, "mean_difference": 0.187, "mean_absolute_difference_as_percent_of_the_mean_size": 9.4, "mean_absolute_difference_in_changes_between_members_as_percent_of_their_mean_size": 5.2}}}, {"quantity": "the threshold at 0 K of dissociative ionisation, in eV", "methods_and_checks": ["A threshold is the least energy that an electron has to bring for the parts at rest, with no barrier or resonance calculated, and a negative one means that the step gives out energy. Single points in PySCF, in a triple-zeta basis with diffuse functions (quadruple zeta for CCSD(T)), on ωB97X-D3(BJ) structures, with a shared spin–orbit shift and, unless the value is vertical, zero-point energy. A member may never have been made. Each ion has the lowest form that any start reached. Other isomers weren't searched for, and may lie lower. The check that follows covers only the members that are marked as within it. On 16 measured thresholds of dissociative ionisation (of halomethanes, three hydrides and three carbonyls), ωB97M-V is off by a mean of 0.25 eV (2.1%), which passes the limit of 3% that was set beforehand, as do its trends."], "members": [{"member": "e⁻ + Ru(Me-amd)2 → Ru(Me-amd)⁺ + Me-amd + 2 e⁻", "ωB97M-V": 10.17, "PBE0-D3(BJ)": 10.04, "r²SCAN-D4": 10.07, "B2GP-PLYP-D3(BJ)": 10.41}, {"member": "e⁻ + Ru(Me-amd)2(CO) → Ru(Me-amd)(CO)⁺ + Me-amd + 2 e⁻", "ωB97M-V": 9.99, "PBE0-D3(BJ)": 9.94, "r²SCAN-D4": 9.97, "B2GP-PLYP-D3(BJ)": 10.41}, {"member": "e⁻ + Ru(Me-amd)2(CO)2 → Ru(Me-amd)(CO)2⁺ + Me-amd + 2 e⁻", "note": "The methods disagree on the spin of Ru(Me-amd)(CO)2⁺: the triplet is lower in PBE0-D3(BJ), by up to 0.02 eV. The relaxed Ru(Me-amd)(CO)2⁺ is taken as the singlet in every method.", "ωB97M-V": 10.11, "PBE0-D3(BJ)": 10.03, "r²SCAN-D4": 10.06, "B2GP-PLYP-D3(BJ)": 10.43}], "agreement": {"margin": 0.05, "all methods": {"on_each_member's_sign": {"agree": 3, "disagree": 0}, "on_each_pair's_order": {"agree": 0, "disagree": 0, "too_close_to_tell": 3}}, "PBE0-D3(BJ) against ωB97M-V": {"on_each_member's_sign": {"agree": 3, "disagree": 0}, "on_each_pair's_order": {"agree": 2, "disagree": 0, "too_close_to_tell": 1}, "mean_difference": -0.0867, "mean_absolute_difference_as_percent_of_the_mean_size": 0.9, "mean_absolute_difference_in_changes_between_members_as_percent_of_their_mean_size": 44.4}, "r²SCAN-D4 against ωB97M-V": {"on_each_member's_sign": {"agree": 3, "disagree": 0}, "on_each_pair's_order": {"agree": 2, "disagree": 0, "too_close_to_tell": 1}, "mean_difference": -0.0567, "mean_absolute_difference_as_percent_of_the_mean_size": 0.6, "mean_absolute_difference_in_changes_between_members_as_percent_of_their_mean_size": 44.4}, "B2GP-PLYP-D3(BJ) against ωB97M-V": {"on_each_member's_sign": {"agree": 3, "disagree": 0}, "on_each_pair's_order": {"agree": 0, "disagree": 0, "too_close_to_tell": 3}, "mean_difference": 0.327, "mean_absolute_difference_as_percent_of_the_mean_size": 3.2, "mean_absolute_difference_in_changes_between_members_as_percent_of_their_mean_size": 100.0}}}, {"quantity": "the threshold at 0 K of dissociative attachment, with the electron on what remains, in eV", "methods_and_checks": ["A threshold is the least energy that an electron has to bring for the parts at rest, with no barrier or resonance calculated, and a negative one means that the step gives out energy. Single points in PySCF, in a triple-zeta basis with diffuse functions (quadruple zeta for CCSD(T)), on ωB97X-D3(BJ) structures, with a shared spin–orbit shift and, unless the value is vertical, zero-point energy. A member may never have been made. Each ion has the lowest form that any start reached. Other isomers weren't searched for, and may lie lower. Thresholds of attachment aren't checked against measurements."], "members": [{"member": "e⁻ + Ru(Me-amd)2 → Ru(Me-amd)⁻ + Me-amd", "ωB97M-V": 3.97, "PBE0-D3(BJ)": 3.87, "r²SCAN-D4": 3.78, "B2GP-PLYP-D3(BJ)": 4.16}, {"member": "e⁻ + Ru(Me-amd)2(CO) → Ru(Me-amd)(CO)⁻ + Me-amd", "ωB97M-V": 2.63, "PBE0-D3(BJ)": 2.57, "r²SCAN-D4": 2.44, "B2GP-PLYP-D3(BJ)": 2.68}, {"member": "e⁻ + Ru(Me-amd)2(CO)2 → Ru(Me-amd)(CO)2⁻ + Me-amd", "ωB97M-V": 1.56, "PBE0-D3(BJ)": 1.4, "r²SCAN-D4": 1.28, "B2GP-PLYP-D3(BJ)": 1.16}], "agreement": {"margin": 0.05, "all methods": {"on_each_member's_sign": {"agree": 3, "disagree": 0}, "on_each_pair's_order": {"agree": 3, "disagree": 0}}, "PBE0-D3(BJ) against ωB97M-V": {"on_each_member's_sign": {"agree": 3, "disagree": 0}, "on_each_pair's_order": {"agree": 3, "disagree": 0}, "mean_difference": -0.107, "mean_absolute_difference_as_percent_of_the_mean_size": 3.9, "mean_absolute_difference_in_changes_between_members_as_percent_of_their_mean_size": 4.1}, "r²SCAN-D4 against ωB97M-V": {"on_each_member's_sign": {"agree": 3, "disagree": 0}, "on_each_pair's_order": {"agree": 3, "disagree": 0}, "mean_difference": -0.22, "mean_absolute_difference_as_percent_of_the_mean_size": 8.1, "mean_absolute_difference_in_changes_between_members_as_percent_of_their_mean_size": 3.7}, "B2GP-PLYP-D3(BJ) against ωB97M-V": {"on_each_member's_sign": {"agree": 3, "disagree": 0}, "on_each_pair's_order": {"agree": 3, "disagree": 0}, "mean_difference": -0.0533, "mean_absolute_difference_as_percent_of_the_mean_size": 7.8, "mean_absolute_difference_in_changes_between_members_as_percent_of_their_mean_size": 24.5}}}]}